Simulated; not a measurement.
{"film": "amorphous InGaZnO₄ of low density (5.53 g/cm³)", "defect": "an oxygen vacancy", "method": "Plane-wave PAW DFT in VASP 6.6.1, with the potentials In_d, Ga_d_GW, Zn, O and H, at 450 eV, in a periodic amorphous cell of about 72 metal atoms, made self-consistent at the one k-point (¼, ¼, ¼). Each run begins with a rough one in PBEsol, which in a charged cell gives a BRMIX warning, as it starts from neutral atoms. Every run is a single point at a structure that r²SCAN relaxed in our DFT code, in a cell that a learned potential had quenched. A defect's structure is a minimum from a search about one site. It needn't be the lowest there, nor its charge the stable one. The cell has one defect for about 100 O, and a uniform background cancels any charge. Its O are matched to the perfect film's by the least movement, which also names any vacant site, and a distance from the defect is from the nearest of that site and its H. The O K edge is the absorption of X-rays by one O's 1s electron, in the dipole approximation, as the mean of three polarisations. The cell is made self-consistent, without spin, with a whole 1s electron or half of one taken from that O and from the cell, in the meta-GGA r²SCAN or LAK. With that density held, the empty levels are found at four special k-points. A line's energy is its level, plus the cost in total energy of the whole hole in the same functional, plus one constant for each method, which puts crystalline ZnO's highest peak at 537.6 eV, the median of seven published spectra, which span 1.1 eV. Lines are Gaussians, 1 eV wide at half height, and there are no vibrations or excitations of a second electron. Everything is for 528 to 548 eV. The edge is where the cross-section first reaches 0.25 Mb, the mean energy is weighted by it, and a peak is a maximum that stands out by 3% of the highest. An initial-state shift is the depth of r²SCAN's 1s level with no hole, less the mean in the perfect cell. For that, the levels of the half of the atoms that lie furthest from the defect are aligned with the perfect cell's. The O is the hydroxyl's, or at a vacancy the one within 4 Å whose level the vacancy changes most, up or down. It's compared with the O at the same site of the perfect film. A film's spectrum would be the mean over all its O. In, Ga and Zn count as bonded to O within 2.65, 2.35 and 2.5 Å, and to H within 2.45, 2.2 and 2.25, and H to O within 1.3.", "film's_making": "The film is modelled by 8 cubic, periodic and stoichiometric cells of 168 atoms, with no surface and no hydrogen of their own. A learned potential cooled each from a melt, at 10 K/ps from 1,900 to 700 K, in a swollen box that it then released, which left it less dense, with wider voids. r²SCAN relaxed the cells to zero pressure, though a cube keeps a shear stress of about 1 GPa, and aged them: it put a vacancy (neutral, and +2) or a proton at each O, or a hydride beside each metal atom, relaxed, undid that and relaxed again, and kept any form that was over 0.04 eV lower with no O–O or metal–metal bond. A wider search can still find lower ones. A sputtered or ALD film isn't made so, and its structure may differ.", "known_errors": "At three sites in r²SCAN with a whole hole, a 3×3×3 mesh in place of the four k-points changed the cross-section by 1% on average, and moved the edge and peaks by at most 0.1 eV, though a faint peak can come or go. No larger cell was tried, and no second code has repeated a spectrum.", "lab_check": "Six measured peaks of crystalline β-Ga₂O₃, In₂O₃ and Mg(OH)₂ were compared with our nearest ones. On the scale that we had fixed beforehand, from the highest peaks of ZnO and MgO, r²SCAN's with a whole hole were 1.0 eV off on average, or 30% of the peaks' spacing, which misses our bar of 15%. That matched different peaks of MgO, so after seeing the spectra we set the scale here on ZnO alone. On it the miss is 0.5 eV (15%) with a whole hole in either functional, which is no fresh test. Half a hole does as well on the oxides, but gives no separate first peak in the hydroxide. The heights weren't checked, and we found no measured spectrum of a film like these or of a defect.", "series": "O K edges: oxygen vacancies in amorphous InGaZnO₄ of low density (5.53 g/cm³)", "cell": {"name": "cell 8, site 88", "atoms_with_no_defect": "In24 Ga24 Zn24 O96", "side_Å": 13.19, "film's_density_g/cm³": 5.53}, "charge": "0", "metals_about_the_vacant_site_in_the_perfect_film": "InGa2", "atoms_within_4_Å_of_the_defect_or_described_below,_by_their_numbers_in_this_cell,_xyz_in_Å": "the vacant site: 0.00 0.00 0.00; Ga 33: -1.35 0.56 0.48; In 9: 1.19 1.06 0.62; O 88: 2.22 -0.66 -0.82; Ga 38: 0.88 -1.73 -1.58; O 129: -0.34 -0.74 -2.52; O 79: -1.86 -0.74 1.79; O 140: -2.64 0.39 -0.79; O 77: 1.37 0.13 2.55; O 155: 1.75 2.16 -1.19; O 104: -1.43 2.23 1.50; O 154: 0.83 -3.08 -0.37; Zn 62: -2.25 -0.60 -2.37; In 10: -0.43 -0.70 3.27; O 86: -1.22 3.11 -1.36; In 17: 2.82 0.78 -2.35; O 105: 2.20 2.89 1.30; Ga 47: 0.47 3.31 -1.96", "about_this_form": ["In r²SCAN this form's highest filled level lies 0.3 to 0.7 eV under the conduction edge. "], "O": "atom 104", "is": "the most changed O within 4 Å", "neighbours_(and_how_many_O_each_metal_has)": "Ga at 1.82 Å (4 O), Zn at 1.95 Å (4 O), Ga at 1.96 Å (3 O)", "from_the_defect_Å": 3.04, "in_the_perfect_film": "Ga at 1.90 Å (4 O), Ga at 1.97 Å (4 O), Zn at 2.09 Å (4 O), In at 2.36 Å (5 O)", "moved_from_there_Å": 0.31, "initial-state_shift_in_r²SCAN_eV": -0.05, "of_which_the_change_from_the_perfect_film_eV": -1.2, "absorption_in_the_perfect_film": {"cross-section_in_Mb_at_every_0.5_eV_from_528_eV": {"r²SCAN, whole hole": "0.00 0.00 0.00 0.00 0.00 0.00 0.00 0.01 0.03 0.09 0.27 0.73 1.32 1.61 1.51 1.18 0.90 0.81 0.87 0.88 0.71 0.56 0.51 0.50 0.48 0.41 0.39 0.45 0.50 0.49 0.46 0.43 0.41 0.40 0.38 0.37 0.34 0.31 0.28 0.28 0.29", "r²SCAN, half a hole": "0.00 0.00 0.00 0.00 0.00 0.00 0.00 0.02 0.05 0.13 0.30 0.60 0.92 1.26 1.50 1.38 1.18 1.14 1.16 1.14 0.96 0.77 0.69 0.69 0.60 0.51 0.54 0.62 0.65 0.62 0.56 0.53 0.50 0.50 0.49 0.45 0.41 0.35 0.33 0.34 0.32", "LAK, whole hole": "0.00 0.00 0.00 0.00 0.00 0.00 0.00 0.01 0.03 0.11 0.33 0.81 1.33 1.55 1.43 1.14 0.85 0.77 0.81 0.81 0.67 0.53 0.49 0.48 0.47 0.40 0.38 0.45 0.50 0.49 0.45 0.42 0.40 0.38 0.37 0.36 0.33 0.30 0.28 0.28 0.29"}, "peaks_in_eV_(and_Mb)": {"r²SCAN, whole hole": "534.6 (1.62), 537.3 (0.90), 542.2 (0.50)", "r²SCAN, half a hole": "535.1 (1.51), 542.0 (0.65)", "LAK, whole hole": "534.5 (1.55), 537.2 (0.83), 542.1 (0.50)"}, "edge_eV": {"r²SCAN, whole hole": 532.96, "r²SCAN, half a hole": 532.9, "LAK, whole hole": 532.86}, "mean_energy_eV": {"r²SCAN, whole hole": 538.51, "r²SCAN, half a hole": 538.89, "LAK, whole hole": 538.48}}, "absorption_with_the_defect": {"cross-section_in_Mb_at_every_0.5_eV_from_528_eV": {"r²SCAN, whole hole": "0.00 0.00 0.00 0.00 0.00 0.01 0.04 0.11 0.22 0.33 0.45 0.64 0.88 1.04 1.08 1.11 1.06 0.95 0.95 0.84 0.64 0.50 0.43 0.42 0.46 0.50 0.51 0.47 0.41 0.37 0.37 0.42 0.45 0.46 0.49 0.50 0.49 0.47 0.46 0.40 0.33", "r²SCAN, half a hole": "0.00 0.00 0.00 0.00 0.02 0.04 0.08 0.14 0.22 0.30 0.40 0.53 0.73 0.89 1.03 1.14 1.12 1.13 1.21 1.16 0.92 0.70 0.60 0.57 0.59 0.65 0.66 0.58 0.49 0.45 0.46 0.49 0.51 0.55 0.58 0.59 0.57 0.55 0.53 0.48 0.40", "LAK, whole hole": "0.00 0.00 0.00 0.00 0.00 0.02 0.06 0.14 0.25 0.36 0.50 0.70 0.87 0.95 1.01 1.10 1.02 0.89 0.89 0.78 0.59 0.48 0.42 0.42 0.45 0.50 0.50 0.45 0.39 0.36 0.37 0.41 0.43 0.45 0.48 0.49 0.47 0.47 0.45 0.38 0.32"}, "peaks_in_eV_(and_Mb)": {"r²SCAN, whole hole": "535.5 (1.11), 540.8 (0.51), 545.4 (0.50)", "r²SCAN, half a hole": "537.1 (1.21), 540.8 (0.66), 545.3 (0.59)", "LAK, whole hole": "535.6 (1.10), 540.7 (0.50), 545.3 (0.49)"}, "edge_eV": {"r²SCAN, whole hole": 532.14, "r²SCAN, half a hole": 532.2, "LAK, whole hole": 532.0}, "mean_energy_eV": {"r²SCAN, whole hole": 538.9, "r²SCAN, half a hole": 539.22, "LAK, whole hole": 538.84}}, "change_from_the_perfect_film_eV": {"edge": {"r²SCAN, whole hole": -0.82, "r²SCAN, half a hole": -0.7, "LAK, whole hole": -0.86}, "mean energy": {"r²SCAN, whole hole": 0.39, "r²SCAN, half a hole": 0.33, "LAK, whole hole": 0.36}}, "run_times": ["r²SCAN ground state, with core levels and field gradients, in VASP, 2 runs (167 to 168 atoms): 422 to 925 s each on 16 vCPUs (AMD EPYC).", "r²SCAN single point with a core hole, and its absorption at that density, in VASP, 2 runs (167 to 168 atoms): 2,313 to 2,662 s each on 16 vCPUs (Intel Xeon).", "r²SCAN single point with half a core hole, and its absorption at that density, in VASP, 2 runs (167 to 168 atoms): 2,003 to 2,401 s each on 16 vCPUs (AMD EPYC, Intel Xeon).", "LAK single point with a core hole, and its absorption at that density, in VASP, 2 runs (167 to 168 atoms): 1,798 to 3,324 s each on 16 vCPUs (AMD EPYC, Intel Xeon).", "LAK ground state, with core levels and field gradients, in VASP, 2 runs (167 to 168 atoms): 709 to 1,311 s each on 16 vCPUs (Intel Xeon)."]}